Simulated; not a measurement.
{"formula": "Sr4InSnN2", "space_group": "Amm2", "property": "electric field gradients and quadrupole couplings", "method": {"name": "r²SCAN+rVV10", "program": "dft", "known_error": "In our tests on 74 crystals, 83 quadrupole couplings of various elements lay typically 10% from the measured ones, and within 25% four times in five, though small ones can be far off."}, "notes": ["The gradients are for atoms at rest. Vzz is the tensor's principal value of largest size. A coupling is the size of eQVzz/h, for the isotope's tabulated quadrupole moment Q (Stone, IAEA, INDC(NDS)-0833, 2021). A site's number counts its element's sites in the structure's order.", "Spin–orbit coupling is left out, which can move the gradients at and beside In and Sn. In our tests it moved some heavy elements' by next to nothing, and Bi's in Bi₂Se₃ by over half."], "values": {"sites": {"Sr1": {"Vzz_1e21_V_per_m2": -10.2, "asymmetry": 0.54, "isotope": "87Sr", "quadrupole_coupling_size_MHz": 75.2, "highest_NQR_line_MHz": 12.2}, "Sr2": {"Vzz_1e21_V_per_m2": 9.43, "asymmetry": 0.43, "isotope": "87Sr", "quadrupole_coupling_size_MHz": 69.5, "highest_NQR_line_MHz": 11.4}, "Sr3": {"Vzz_1e21_V_per_m2": 9.79, "asymmetry": 0.27, "isotope": "87Sr", "quadrupole_coupling_size_MHz": 72.2, "highest_NQR_line_MHz": 12.0}, "Sr4": {"Vzz_1e21_V_per_m2": -10.6, "asymmetry": 0.57, "isotope": "87Sr", "quadrupole_coupling_size_MHz": 78.3, "highest_NQR_line_MHz": 12.7}, "In": {"Vzz_1e21_V_per_m2": 8.34, "asymmetry": 0.01, "Vzz_axis": "along b", "isotope": "115In", "quadrupole_coupling_size_MHz": 156, "highest_NQR_line_MHz": 26.0}, "Sn": {"Vzz_1e21_V_per_m2": 17.2, "asymmetry": 0.17}, "N1": {"Vzz_1e21_V_per_m2": -0.91, "asymmetry": 0.7, "isotope": "14N", "quadrupole_coupling_size_MHz": 0.451, "highest_NQR_line_MHz": 0.418}, "N2": {"Vzz_1e21_V_per_m2": -1.15, "asymmetry": 0.36, "isotope": "14N", "quadrupole_coupling_size_MHz": 0.569, "highest_NQR_line_MHz": 0.478}}}, "structure": {"cell": {"a": 5.222, "b": 3.7, "c": 20.953}, "sites": [["Sr", "2a", 0, 0, 0], ["Sr", "2a", 0, 0, 0.1681], ["Sr", "2b", 0.5, 0, 0.3981], ["Sr", "2b", 0.5, 0, 0.5664], ["In", "2a", 0, 0, 0.8225], ["Sn", "2b", 0.5, 0, 0.7448], ["N", "2a", 0, 0, 0.5857], ["N", "2b", 0.5, 0, 0.9801]], "relaxed_in": "r²SCAN+rVV10", "starting_structure": "a calculated one from the Open Quantum Materials Database"}, "ground_state": {"method": "r²SCAN+rVV10", "program": "dft", "energy_above_hull_meV_per_atom": 53, "magnetic_order": "none"}, "notes_on_the_results": {"notes": ["By Löwdin's projections, In's p orbital along the axis of Vzz holds 0.60 electrons, and the two across it 0.68 each on average. These counts move charge from anions to cations, so they compare only between sites with like neighbours, and to about 0.03 electron. In our tests an imbalance of under 0.2 electron followed the gradient poorly.", "At Sr1, Sr2, Sr3, Sr4, Sn, N1 and N2, a coarser mesh of k-points may change the gradient by up to a quarter, or by 0.04 × 10²¹ V/m² where it is small."]}, "run_times": {"this_property": ["r²SCAN+rVV10 single point with electric field gradients, 2 runs (8 atoms): 23 s (960 k-points) and 28 s (2,000 k-points) on 16 vCPUs (AMD EPYC).", "r²SCAN+rVV10 single point (8 atoms, 450 k-points): 16 s on 16 vCPUs (AMD EPYC).", "Together these used 18 vCPU-minutes."]}}